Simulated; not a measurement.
{"step": "H in the O vacancy → the vacancy + H on a nearby anion, in a cell of charge +1", "site": "a vacancy of O", "place": "0.3 Å into the orthorhombic HfO₂ from interface 1, orthorhombic HfO₂(100) under amorphous SiO₂", "stack": "orthorhombic HfO₂(100) on amorphous SiO₂", "series": ["the reactions of one O vacancy (at O233, a vacancy of O) in a stack of orthorhombic HfO₂(100) on amorphous SiO₂, by the reagent", "the step H in the O vacancy → the vacancy + H on a nearby anion, in a cell of charge +1, at the O vacancy of amorphous SiO₂ in a stack of orthorhombic HfO₂(100) on amorphous SiO₂, by its depth at interface 1, orthorhombic HfO₂(100) under amorphous SiO₂", "H in the O vacancy → the vacancy + H on a nearby anion, in a cell of charge +1, at the vacancy that O233 leaves in a stack of orthorhombic HfO₂(100) on amorphous SiO₂, and in stacks of the same bonding, by the share of Zr among Hf and Zr"], "model": "The clean cell has 261 atoms and is 11.3 × 11.3 Å in the plane. It repeats 13 Å of orthorhombic HfO₂ and 13 Å of amorphous SiO₂, with no vacuum. The periodic stack has 13 Å of orthorhombic HfO₂(100), at its own lattice, and 13 Å of amorphous SiO₂, with two abrupt interfaces and no hydrogen. The crystal's longest axis is normal to the interfaces, so it is polarised along them, and not across them. The glass was melted and quenched between the crystal's faces, with springs to keep the crystal whole, on the learned potential NEP89, and then annealed on the learned potential PET-MAD, while a restraint kept the layers from polarising along the normal. This one was chosen from 8 that r²SCAN relaxed, by their energies, gaps, built-in fields and odd coordinations. r²SCAN aged it by keeping whichever of 210 local disturbances lowered it, and relaxed its atoms and its period. It is one model of many possible local structures.", "method": "Plane-wave PAW DFT in our DFT code, with waves that fade out about a cutoff of 510 eV and end at 561, the one k-point (¼, ¼, ¼) and 0.01 eV of Gaussian smearing. A model of springs sketched routes for this step, with its possible partners and the sides from which they meet. A learned potential followed those, and proposed 3 routes. The meta-GGA r²SCAN took a single point at each one's top, and relaxed the ends of the lowest 1, with all atoms free in a fixed lattice. It ran a climbing-image nudged elastic band of five inner images on 1 of them. The screened hybrid HSE06 then relaxed that route's ends and band again. The values in the double range-separated hybrid HISS are single points on HSE06's structures. A charge's periodic images are removed by this study's own solution of Komsa and Pasquarello's model for layered dielectrics. A band edge is the bulk's in the same functional, lined up by the potential in its layer. Every functional's start, top and end were solved with a search for lower electronic states. This is one step at one site of one model, and another mechanism can be lower. The energies have no vibrations, tunnelling or temperature.", "known_errors": "Against 10 measured activation energies of H₂'s reaction with dangling bonds and of the H's loss, with zero-point terms, HSE06 was 0.35 eV off on average (16% of their size). That missed our marks, but beat predicting no change between like cases. The others' mean misses were: HISS 0.36 eV (17%), r²SCAN 0.39 eV (18%). At the Si and Ge of a channel, its barriers counted from H₂ in the gas were on average 0.33 eV too low (21%), and its energies to free an H atom 0.48 eV too high (18%). Some of the measured barriers count from H₂ dissolved in the oxide, which could move that first error by 0.1 eV (6%) either way. Those are all in Si, SiGe, SiC or SiO₂, and no other material's, passivant's or step's energy was checked. In 162 cases drawn at random, a wider search from another seed found a top over 0.1 eV lower in r²SCAN for 11, by up to 1.05 eV (65% of its barrier). In 124 cases, VASP's r²SCAN barrier on the same structures differed by 0.01 eV on average (0.9%).", "conventions": "The reaction energy is the end's less the start's. Each is this route's own local minimum, with the reactants or the products side by side, and their lowest form can lie well under it. Atoms keep their numbers in the clean stack, but for added ones and the site's own H, which follow those, and z runs across the layers. Each near atom is given in one periodic image, so a bond may cross the cell's edge. An IAO charge is an atom's charge in our DFT code's intrinsic atomic orbitals. This thin cell's gap is wider than the bulk's, so it can hold a carrier on atoms that it would leave in a thick layer.", "bonds_in_HSE06": {"broken": ["Hf44–H262", "Si169–H262"], "formed": ["Hf46–Si169", "O225–H262"]}, "barrier_eV": {"HSE06": 1.25, "HISS": 1.44, "r²SCAN": 1.27}, "reverse_barrier_eV": {"HSE06": 0.78, "HISS": 0.87, "r²SCAN": 0.68}, "reaction_energy_eV": {"HSE06": 0.47, "HISS": 0.57, "r²SCAN": 0.59}, "agreement_of_the_functionals": {"spread_of_the_barrier": "0.19 eV, or 15% of HSE06's barrier", "all_give_the_reaction_energy_one_sign": true}, "paths": {"HSE06": {"distance_along_it_angstrom": [0.0, 0.02, 0.65, 1.35, 2.04, 2.65, 3.21], "uncorrected_energy_eV": [0.0, 0.0, 0.21, 1.25, 0.72, 0.47, 0.43], "lengths_angstrom": {"Hf44–H262": [2.24, 2.24, 2.52, 2.89, 3.23, 3.55, 3.66], "Hf46–Si169": [3.61, 3.61, 3.52, 3.39, 3.3, 3.12, 3.05], "Hf46–H262": [2.5, 2.5, 2.47, 2.36, 2.63, 2.87, 2.91], "Si169–H262": [1.5, 1.5, 1.5, 1.88, 2.4, 2.78, 2.86], "O225–H262": [2.28, 2.28, 1.95, 1.23, 0.97, 0.97, 0.97]}}, "r²SCAN": {"distance_along_it_angstrom": [0.0, 0.64, 1.37, 1.85, 2.33, 2.72, 3.21], "uncorrected_energy_eV": [0.0, 0.2, 1.27, 0.96, 0.69, 0.58, 0.56], "lengths_angstrom": {"Hf44–H262": [2.24, 2.49, 2.9, 3.14, 3.37, 3.55, 3.62], "Hf46–Si169": [3.59, 3.52, 3.37, 3.32, 3.2, 3.08, 3.02], "Hf46–H262": [2.48, 2.47, 2.36, 2.53, 2.76, 2.88, 2.9], "Si169–H262": [1.49, 1.5, 1.9, 2.28, 2.6, 2.82, 2.87], "O225–H262": [2.28, 1.96, 1.22, 0.99, 0.97, 0.97, 0.97]}}}, "hydrogen's_vibrations_in_r²SCAN": {"moving_atoms_with_all_others_held": ["H262"], "harmonic_modes_per_cm": {"start": [840, 1120, 2150], "top": ["1178i", 960, 1342], "end": [472, 1068, 3499]}, "zero_point_energy_to_add_eV": {"barrier": {"H": -0.112, "D": -0.079}, "reverse_barrier": {"H": -0.17, "D": -0.12}, "reaction_energy": {"H": 0.058, "D": 0.041}}}, "rates": {"about": "Estimates as (kT/h) exp(−barrier/kT), with any zero-point term above, and with no entropy or tunnelling. They are for atoms that already lie as at that end, so the supply of a reactant isn't in them. A barrier under 0.15 eV has none, nor has a path with no top between its ends, or an end that is held or that lies over a dip. The isotope ratio is from the harmonic partition functions of the modes above. An error of 0.1 eV is a factor of 18 at 125 °C, and of 6 at 400 °C.", "forward at 125 °C": {"log10_per_second": {"HSE06": -1.5, "HISS": -3.9, "r²SCAN": -1.7}, "spread_in_decades": 2.4, "rate_over_that_with_D_for_every_moving_H": 2.7}, "forward at 400 °C": {"log10_per_second": {"HSE06": 4.6, "HISS": 3.2, "r²SCAN": 4.5}, "spread_in_decades": 1.4, "rate_over_that_with_D_for_every_moving_H": 1.9}, "reverse at 125 °C": {"log10_per_second": {"HSE06": 5.2, "HISS": 4.1, "r²SCAN": 6.5}, "spread_in_decades": 2.4, "rate_over_that_with_D_for_every_moving_H": 4.8}, "reverse at 400 °C": {"log10_per_second": {"HSE06": 8.6, "HISS": 7.9, "r²SCAN": 9.3}, "spread_in_decades": 1.4, "rate_over_that_with_D_for_every_moving_H": 2.7}}, "electrons_in_HSE06": {"gap of orthorhombic HfO₂, eV": 6.03, "start": {"iao_charges": {"H262": -0.22, "Si169": 1.62, "Hf46": 1.52, "Hf44": 1.52, "O225": -0.88}, "localised orbitals over the valence edge of orthorhombic HfO₂": [{"eV": 6.0, "spin": "both", "filling": 0.0, "largest_shares": {"Hf44": 0.17, "H262": 0.04, "Hf39": 0.04}}]}, "top": {"iao_charges": {"H262": 0.17, "Si169": 1.2, "Hf46": 1.5, "Hf44": 1.49, "O225": -0.83}, "localised orbitals over the valence edge of orthorhombic HfO₂": [{"eV": 0.63, "spin": "both", "filling": 1.0, "largest_shares": {"H262": 0.23, "Si169": 0.19, "O225": 0.13, "O254": 0.08}}, {"eV": 5.85, "spin": "both", "filling": 0.0, "largest_shares": {"Hf44": 0.18, "Hf46": 0.1, "Si169": 0.08, "H262": 0.07}}]}, "end": {"iao_charges": {"H262": 0.41, "Si169": 1.06, "Hf46": 1.46, "Hf44": 1.46, "O225": -0.76}, "localised orbitals over the valence edge of orthorhombic HfO₂": [{"eV": 0.95, "spin": "both", "filling": 1.0, "largest_shares": {"Si169": 0.38, "O214": 0.08, "Hf46": 0.08, "O254": 0.08}}, {"eV": 5.57, "spin": "both", "filling": 0.0, "largest_shares": {"Hf46": 0.23, "Si169": 0.18, "Hf44": 0.15, "O121": 0.05}}]}}, "ends_in_HSE06": {"start": [{"atom": "H262", "bonds_angstrom": {"Si169": 1.498, "Hf44": 2.237}, "bond_angles_degrees": [106.7]}, {"atom": "Si169", "bonds_angstrom": {"H262": 1.498, "O254": 1.554, "O214": 1.593, "O242": 1.653}, "bond_angles_degrees": [98.3, 103.8, 106.3, 107.2, 118.3, 120.7]}, {"atom": "Hf46", "bonds_angstrom": {"O243": 1.908, "O121": 2.009, "O117": 2.026, "O225": 2.034, "O98": 2.252, "O103": 2.639}}, {"atom": "Hf44", "bonds_angstrom": {"O97": 1.985, "O250": 1.997, "O126": 2.057, "O103": 2.102, "O119": 2.203, "H262": 2.237, "O242": 2.498}}, {"atom": "O225", "bonds_angstrom": {"Si177": 1.625, "Hf46": 2.034}, "bond_angles_degrees": [122.7]}], "end": [{"atom": "H262", "bonds_angstrom": {"O225": 0.97}}, {"atom": "Si169", "bonds_angstrom": {"O254": 1.595, "O214": 1.641, "O242": 1.763, "Hf46": 3.046}, "bond_angles_degrees": [96.1, 97.5, 106.7, 107.3, 111.4, 135.3]}, {"atom": "Hf46", "bonds_angstrom": {"O243": 1.919, "O121": 1.989, "O117": 2.024, "O225": 2.235, "O98": 2.389, "O103": 2.488, "Si169": 3.046}}, {"atom": "Hf44", "bonds_angstrom": {"O97": 2.016, "O250": 2.025, "O126": 2.064, "O103": 2.118, "O119": 2.225, "O242": 2.363}}, {"atom": "O225", "bonds_angstrom": {"H262": 0.97, "Si177": 1.695, "Hf46": 2.235}, "bond_angles_degrees": [110.0, 123.3, 125.4]}]}, "near_atoms_in_HSE06_angstrom": {"start": {"H262": [0.3, 0.82, -0.57], "O225": [-0.58, -1.23, -0.07], "Si169": [0.25, 2.12, 0.17], "Hf46": [-1.61, -0.41, -1.61], "O254": [-0.36, 1.81, 1.57], "Si177": [-1.13, -2.5, 0.79], "O235": [0.28, -0.47, 2.79], "Hf44": [2.18, 0.83, -1.77], "O103": [0.48, 0.47, -2.95], "O242": [1.84, 2.54, 0.02], "O214": [-0.51, 3.16, -0.76], "Si162": [-0.35, 0.99, 2.97], "O126": [2.17, -1.2, -2.1], "O243": [-3.1, -1.09, -0.63], "O250": [3.37, 0.33, -0.25], "O117": [-0.73, -1.78, -2.81], "O121": [-2.27, 1.45, -2.01], "O244": [0.15, -3.18, 1.48], "O229": [2.59, -2.17, 0.93], "O232": [-2.26, -2.37, 1.94], "O134": [-1.55, -3.54, -0.44], "Si176": [1.71, -3.09, 1.91], "Hf45": [0.0, -3.54, -1.85], "O119": [1.54, 2.76, -2.62], "O98": [-3.12, -0.84, -3.23], "Hf42": [-4.8, -1.13, -1.57]}, "top, those over 0.1 Å from the start": {"H262": [0.0, 0.0, 0.0], "O225": [-0.53, -1.11, -0.02], "Si169": [0.18, 1.87, 0.13], "Hf46": [-1.59, -0.36, -1.71], "O254": [-0.3, 1.91, 1.63], "O242": [1.8, 2.45, -0.04], "O214": [-0.52, 3.04, -0.77], "O134": [-1.53, -3.43, -0.47]}, "end, those over 0.1 Å from the start": {"H262": [0.13, -0.87, 0.79], "O225": [-0.53, -1.26, 0.19], "Si169": [0.13, 1.86, -0.04], "Hf46": [-1.43, -0.25, -1.58], "O254": [-0.3, 1.76, 1.49], "Si177": [-1.16, -2.67, 0.88], "O242": [1.79, 2.46, -0.06], "O243": [-2.94, -0.98, -0.65], "O250": [3.38, 0.22, -0.27], "O117": [-0.68, -1.77, -2.69], "O244": [0.15, -3.29, 1.56], "O232": [-2.3, -2.48, 1.98], "Hf42": [-4.68, -1.09, -1.56]}}, "run_times": ["r²SCAN relaxation in our DFT code (261 atoms): 95 s on 16 vCPUs (AMD EPYC).", "r²SCAN single point with a search for lower states in our DFT code, 4 runs (261 atoms): 261 to 2,010 s each on 16 vCPUs (AMD EPYC, Intel Xeon).", "sketches of the reaction's routes from a model of springs: 4 s on 2 vCPUs (Intel Xeon).", "searches for saddles and their ends with a learned potential, and not DFT (261 atoms): 54 s on one shared H100.", "r²SCAN single point in our DFT code, 3 runs (261 atoms): 85 to 156 s each on 16 vCPUs (AMD EPYC).", "r²SCAN relaxation of a reaction's end in our DFT code, 2 runs (261 atoms): 437 to 1,282 s each on 16 vCPUs (Intel Xeon, Intel Xeon Platinum 8488C).", "r²SCAN elastic band in our DFT code (261 atoms): 578 s on 32 vCPUs (AMD EPYC).", "HSE06 relaxation in our DFT code (261 atoms): 481 s on 32 vCPUs (AMD EPYC).", "HSE06 single point with a search for lower states in our DFT code (261 atoms): 63 s on one H200.", "HSE06 relaxation of a reaction's end in our DFT code, 2 runs (261 atoms): 454 to 601 s each on 32 vCPUs (Intel Xeon).", "HSE06 elastic band in our DFT code (261 atoms): 7,794 s on 32 vCPUs (Intel Xeon).", "HSE06 single point with a search for lower states in our DFT code, 3 runs (261 atoms): 2,591 to 3,261 s each on 32 vCPUs (AMD EPYC 9755, Intel Xeon).", "HISS single point with a search for lower states in our DFT code, 3 runs (261 atoms): 1,508 to 3,086 s each on 32 vCPUs (AMD EPYC, AMD EPYC 9755).", "HISS single point with a search for lower states in our DFT code (261 atoms): 75 s on one H200.", "r²SCAN displacements of hydrogen in our DFT code, 3 runs (261 atoms): 396 to 1,051 s each on 16 vCPUs (Intel Xeon)."]}